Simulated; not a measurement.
{"formula": "PbInVCl6", "space_group": "P312", "property": "effective masses", "method": {"name": "r²SCAN+U+rVV10 without spin–orbit coupling or phonons, as the bare bands' conductivity masses, averaged over each edge's carriers at 300 K", "program": "The DFT code and BoltzTraP2 26.3.1"}, "notes": ["A carrier's mass is the harmonic mean over directions.", "The distance to the next band is the least at one k-point, among the states within 0.1 eV of the edge.", "A density-of-states mass is that of one band with both spins which would hold as many carriers.", "Spin–orbit coupling on its heavy atoms can change the masses markedly.", "The moments are held in their order, which a real crystal may have lost at 300 K. Another order, even of nearly the same energy, can halve or double a heavy mass.", "These masses can depend strongly on the U, and with the same U two codes differed by a quarter in one of our tests. Real carriers in such a crystal may hop as small polarons, which are left out.", "Coordinates of k are in the reciprocal axes of the conventional cell.", "The remaining notes are on the crystal's structure and ground state.", "In our tests on five chlorides and bromides, the gap in r²SCAN with a U was up to 1.5 eV too narrow.", "r²SCAN+U+rVV10 can choose the wrong magnetic order, or give one to a crystal that really has none."], "caution": "Some of these results are doubtful; see the notes after them.", "values": {"electron_mass_mₑ": 6.7, "electron_masses_by_direction_mₑ": {"in the ab plane": 8.4, "along c": 4.7}, "electron_density_of_states_mass_mₑ": 5.5, "effective_density_of_conduction_states_at_300_K_per_cm3": 3.3e+20, "conduction_bottom_at": "near k = (0.66, −0.31, 0.02)", "distance_to_the_next_conduction_band_of_its_spin_eV": 1.2, "distance_to_the_conduction_bottom_of_the_other_spin_eV": 1.28, "hole_mass_mₑ": 1.8, "hole_masses_by_direction_mₑ": {"in the ab plane": 4.6, "along c": 0.84}, "hole_density_of_states_mass_mₑ": 2.9, "effective_density_of_valence_states_at_300_K_per_cm3": 1.2e+20, "valence_top_at": "near k = (0.66, −0.31, 0.02)", "distance_to_the_next_valence_band_of_its_spin_eV": 0.35, "distance_to_the_valence_top_of_the_other_spin_eV": 0.2}, "structure": {"cell": {"a": 6.981, "c": 6.308}, "sites": [["Pb", "1a", 0, 0, 0], ["In", "1d", "1/3", "2/3", 0.5], ["V", "1e", "2/3", "1/3", 0], ["Cl", "6l", 0.3839, 0.0572, 0.7774]], "relaxed_in": "r²SCAN+U+rVV10 (U = 1 eV on V)", "starting_structure": "a calculated one from the Alexandria database"}, "ground_state": {"method": "r²SCAN+U+rVV10", "program": "dft", "energy_above_hull_meV_per_atom": 138, "magnetic_order": "ferromagnetic", "kind_of_order_is_decided_in_this_method": false}, "notes_on_the_results": {"notes": ["The gap of these bands, 0.77 eV, is well under HSE06's, 1.84, but HSE06 can overstate the gaps of such compounds, so either may be the nearer.", "The remaining notes are on the crystal's structure and ground state.", "The magnetic order is undecided, since the lowest states are too close to rank with confidence.", "The gap depends on the order: in r²SCAN+U+rVV10 and on the same k-points, another state, with opposed spins and no net moment, has a gap that is 0.19 eV wider."], "on_the_method": {"known_error": "We have no test on magnets or on bands as narrow as its electrons', whose masses depend strongly on the functional and the U, and whose real carriers often hop as small polarons."}}, "run_times": {"this_property": ["r²SCAN+U+rVV10 single point with band energies, 5 runs (9 atoms, 150 k-points, spin-polarised): from 15 s (bands at 130 k-points) to 46 s (bands at 320 k-points) on 16 vCPUs (Intel Xeon), summing to 2.4 min.", "r²SCAN+U+rVV10 single point with band energies (9 atoms, 150 k-points, bands at 2 k-points, spin-polarised): 22 s on 4 vCPUs (Intel Xeon).", "BoltzTraP2, band interpolation and Boltzmann transport (9 atoms, 4 bands, 267 irreducible k-points): 4 s on 4 vCPUs (Intel Xeon).", "Together these used 40 vCPU-minutes."]}}